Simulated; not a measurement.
{"defect": "interstitial H", "place": "2.7 Å inside the electrode from interface 1", "stack": "amorphous ZrO₂ between TiN(001) electrodes with 5.2 more O per nm²", "series": ["Interstitial H, in a stack of amorphous ZrO₂ between TiN(001) electrodes with 5.2 more O per nm², by its depth", "Interstitial H inside the electrode, for amorphous ZrO₂ between electrodes, by the electrode"], "model": "The clean cell has 298 atoms and an area of 116 Å², with sides of 10.8 and 10.8 Å. It repeats the electrode and the oxide with no vacuum, so it's a shorted capacitor with two interfaces, whose outer planes of metal are 19.7 Å apart. The electrode is 5 atomic planes of rock-salt TiN(001). It has r²SCAN's lattice. The oxide has 6 O atoms beyond its formula for each interface. So thin a glass lies partly in layers along the electrodes. The learned potential PET-MAD melted the oxide and cooled it over 19 ps to its bulk's density, with springs that kept the electrode whole and the layers from mixing. r²SCAN took the lowest of 3 such stacks, tried 28 local disturbances on it (none of the last round lowered it by over 0.06 eV), and relaxed its atoms and period. It is one model, and a real interface has many structures. A barrier comes from a straight line through the oxide's inner potentials, extended towards the metal, though in a glass they can bend. ", "method": "Plane-wave PAW DFT, with waves that fade out about a cutoff of 510 eV and end at 561, a shifted 2×2×1 k-mesh and 0.2 eV of Gaussian smearing, extrapolated to none. The meta-GGA r²SCAN relaxed all the atoms. The screened hybrid HSE06, the meta-GGA LAK and the GGA PBEsol are single points on its structures. Each functional's last run had a search for lower electronic states, and a free spin unless a note says otherwise. A hybrid gives the oxide the widest gap of these, and is the least suited to the metal. The learned potential PET-MAD tried it in 14 voids of this region, and relaxed 26 more starts around the best. r²SCAN relaxed 5 of the resulting forms. Before r²SCAN's lowest form was chosen, another learned potential relaxed 64 distortions of the best so far, and r²SCAN relaxed 3 of the new forms that it gave. The lattice is the clean stack's. Every formation energy includes r²SCAN's step to a 4×4×1 mesh, which is +0.10 eV. The oxide's band edges are its bulk's in the same functional, lined up by the potential at its inner atoms. A glass's lie in the tails of its bands. The cell is neutral, so any charge on the defect comes from the electrodes, whose Fermi level sets it. Every value is for this cell's 8.6 × 10¹³ defects per cm², with no correction to a lone defect. Inside the oxide that density favours smaller charges, lowers a positive defect's levels and raises a negative one's. No value has vibrations or temperature.", "known_errors": "Against 10 measured barriers for electrons, in stacks with stoichiometric interfaces, HSE06 was 1.34 eV off on average (42% of their size), mostly too low. That failed our check, as it did no better between like cases than predicting no change. Against 8 measured barriers for electrons, in stacks with oxidised interfaces, HSE06 was 0.80 eV off on average (25% of their size), mostly too low. That failed our check, as it did no better between like cases than predicting no change. A defect's shift of the barrier had the measured sign in 9 of 9 cases in HSE06, as a median over sites, though 7 of those medians were under 0.1 eV. No formation energy or size of a shift was checked. Where this model's barriers differ from a real gate's, a defect inside the oxide can take another charge there, and its energy differs by about its charge times that. In r²SCAN, doubling the cell's area (at one k-point) lowered the formation energies of charged defects inside the oxide by 0.07 to 0.21 eV in HfO₂ (four cases, averaging 3.5% of their mean size) and by 0.4 to 0.5 eV in SiO₂ (three, 23%). It moved two in amorphous Al₂O₃ by −0.1 and +0.7 eV, the second of which had rebuilt the small cell's glass, and two at an interface by up to 0.06 eV. A harder search, from other random starts, agreed within 0.02 eV in 22 of 23 sampled cases, and lowered one O vacancy in a glass by 1.4 eV (23%). Both used only PET-MAD. Further starts from another learned potential lowered 5 of 50 cases by over 0.1 eV, by a median of 0.4 eV (19%) and up to 4.8, and the method says whether this case had those. No search annealed, so a lower form can still be missed, above all in a glass.", "notes": ["The defect's forces on r²SCAN's structure reach 0.6 eV/Å in PBEsol, so a relaxation of its own would lower that energy."], "conventions": "A formation energy exchanges atoms with H₂ molecules. Edges and peaks count from the Fermi level, and the near atoms' places from the defect, with z rising through the oxide from interface 1 to 2. The barrier runs from the Fermi level to the oxide's conduction edge. The bands' shift fades towards a far electrode because the two are shorted. The barrier's shift follows that of the bands back to the nearer interface, and a positive one raises the electrode's effective work function.", "formation_energy_eV": {"HSE06": 2.41, "LAK": 2.55, "r²SCAN": 2.38, "PBEsol": 2.03}, "electron_barrier_of_the_clean_interface_eV": {"HSE06": 2.13, "LAK": 1.77, "r²SCAN": 1.78, "PBEsol": 1.55}, "shift_of_that_barrier_eV": {"HSE06": -0.05, "LAK": -0.04, "r²SCAN": -0.04, "PBEsol": -0.04}, "agreement_of_the_functionals": {"formation_energy": "the same sign in all, with a spread of 0.52 eV, or 22% of its mean size", "shift_of_the_barrier": "the same sign in all, with a spread of 0.01 eV"}, "relaxed_structure": {"r²SCAN": {"bonds_angstrom": {"H299": {"N79": 1.04, "Ti86": 1.91, "Ti97": 1.91, "Ti57": 1.94}}, "largest_move_of_a_host_atom_angstrom": {"within 5 Å": 0.22, "beyond": 0.04}, "near_atoms_angstrom": {"H299": [0.0, 0.0, 0.0], "N79": [-0.7, 0.49, 0.58], "Ti86": [-0.23, -1.82, 0.52], "Ti97": [1.58, 0.93, 0.54], "Ti57": [-0.68, 0.49, -1.75], "N92": [1.85, -1.21, 0.54], "N54": [-0.23, -1.62, -1.62], "N63": [1.42, 0.88, -1.61], "Ti74": [1.82, -1.19, -1.61], "Ti87": [-2.77, 0.03, 0.48], "Ti81": [-1.09, 2.57, 0.48], "N106": [-0.22, -1.68, 2.5], "N115": [1.41, 0.86, 2.58], "N83": [-2.3, -2.07, 0.51], "N55": [-2.72, 0.03, -1.62], "N103": [1.04, 2.95, 0.54], "Ti109": [-0.75, 0.47, 3.07]}}}, "other_minima_without_the_electronic_search": {"r²SCAN": [{"eV_higher": 0.03, "bonded_to": "four Ti"}, {"eV_higher": 0.07, "bonded_to": "four Ti"}]}, "electrons": {"HSE06": {"oxide_edges_nearest_the_defect_in_the_clean_stack_eV": {"valence": -2.93, "conduction": 2.13}, "bader_charges": {"H299": 0.16, "N79": -1.57, "Ti86": 1.91, "Ti97": 1.91, "Ti57": 1.8}, "their_changes_from_the_clean_stack": {"N79": 0.23, "Ti86": -0.05, "Ti97": -0.04, "Ti57": -0.04}, "spin_on_the_near_atoms_muB": 0.0, "shift_of_the_oxide's_bands_eV_by_distance_from_that_interface": {"4 Å": -0.04, "7 Å": -0.04, "10 Å": -0.04, "13 Å": -0.04, "15 Å": -0.03}}, "LAK": {"oxide_edges_nearest_the_defect_in_the_clean_stack_eV": {"valence": -2.32, "conduction": 1.77}, "bader_charges": {"H299": 0.14, "N79": -1.56, "Ti86": 1.93, "Ti97": 1.93, "Ti57": 1.83}, "their_changes_from_the_clean_stack": {"N79": 0.26, "Ti86": -0.05, "Ti97": -0.04, "Ti57": -0.04}, "spin_on_the_near_atoms_muB": 0.0, "shift_of_the_oxide's_bands_eV_by_distance_from_that_interface": {"4 Å": -0.03, "7 Å": -0.04, "10 Å": -0.04, "13 Å": -0.03, "15 Å": -0.02}}, "r²SCAN": {"oxide_edges_nearest_the_defect_in_the_clean_stack_eV": {"valence": -2.21, "conduction": 1.78}, "bader_charges": {"H299": 0.15, "N79": -1.53, "Ti86": 1.87, "Ti97": 1.86, "Ti57": 1.77}, "their_changes_from_the_clean_stack": {"N79": 0.23, "Ti86": -0.05, "Ti97": -0.04, "Ti57": -0.04}, "spin_on_the_near_atoms_muB": 0.0, "shift_of_the_oxide's_bands_eV_by_distance_from_that_interface": {"4 Å": -0.03, "7 Å": -0.03, "10 Å": -0.04, "13 Å": -0.03, "15 Å": -0.02}}, "PBEsol": {"oxide_edges_nearest_the_defect_in_the_clean_stack_eV": {"valence": -1.93, "conduction": 1.55}, "bader_charges": {"H299": 0.17, "N79": -1.48, "Ti86": 1.76, "Ti97": 1.75, "Ti57": 1.67}, "their_changes_from_the_clean_stack": {"N79": 0.18, "Ti86": -0.05, "Ti97": -0.04, "Ti57": -0.04}, "spin_on_the_near_atoms_muB": 0.0, "shift_of_the_oxide's_bands_eV_by_distance_from_that_interface": {"4 Å": -0.03, "7 Å": -0.03, "10 Å": -0.03, "13 Å": -0.03, "15 Å": -0.02}}}, "run_times": ["survey of an interstitial's places with the learned potential PET-MAD (299 atoms): 91 s on 16 vCPUs (AMD EPYC).", "search of the defect's forms with the learned potential PET-MAD (299 atoms): 222 s on 16 vCPUs (AMD EPYC).", "relaxation with r²SCAN, 9 runs (298 to 299 atoms): 122 to 817 s each on 16 vCPUs (AMD EPYC, AMD EPYC 9755, Intel Xeon, Intel Xeon 6975P-C).", "single point with r²SCAN, 4 runs (298 to 299 atoms): 236 to 1,833 s each on 32 vCPUs (AMD EPYC, AMD EPYC 9755).", "relaxations with a learned potential, and not DFT (299 atoms): 10 s on one shared H100.", "single point with HSE06 (298 atoms): 178 s on one H200.", "run in the DFT code that needed a larger machine (299 atoms): 3,902 s on 60 vCPUs (Intel Xeon).", "single point with HSE06 (299 atoms): 227 s on one H100.", "single point with LAK, 2 runs (298 to 299 atoms): 547 to 792 s each on 32 vCPUs (AMD EPYC, Intel Xeon).", "single point with PBEsol, 2 runs (298 to 299 atoms): 448 to 1,360 s each on 32 vCPUs (AMD EPYC, AMD EPYC 9755)."]}